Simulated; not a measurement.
{"material": "amorphous Zn₆₈Sn₂₅Al₇ oxide", "nominal_atomic_percent": {"Al": 3.06, "O": 56.24, "Sn": 10.94, "Zn": 29.76}, "how_its_cells_were_made": "The learned potential PET-MAD-S 1.6 cooled 6 melts of about 100 atoms (starting temperature 3100 to 3600 K) at 67 to 230 K/ps, with its pressure corrected to DFT's, to 45% of their starting temperature, and then to 300 K in a few ps. VASP, in r²SCAN+rVV10 without spin, then relaxed each glass's atoms and volume at 0 K. Springs kept the hot anions from pairing. So fast a quench leaves more disorder than a real glass has, and the composition may really crystallise or unmix.", "cell": "Number 5 of 6. One cell's values scatter about the glass's.", "atoms_in_the_cell": {"Al": 4, "O": 58, "Sn": 11, "Zn": 30}, "structure": {"method": "A learned potential's quench, last relaxed in r²SCAN+rVV10 by our DFT code.", "cubic_cell_side_angstrom": 10.7, "positions_angstrom": {"Al": [[1.23, 1.03, 4.31], [2.15, 10.14, 9.29], [4.21, 3.66, 6.96], [4.06, 1.13, 4.57]], "O": [[8.53, 10.27, 6.8], [6.77, 5.58, 0.04], [1.7, 10.54, 7.55], [0.73, 5.99, 5.05], [8.45, 1.46, 2.86], [3.11, 4.64, 4.39], [7.54, 9.73, 4.27], [7.78, 2.04, 5.73], [0.69, 6.1, 8.04], [4.58, 3.29, 8.7], [8.46, 6.57, 5.3], [9.93, 8.6, 4.22], [1.6, 2.7, 8.69], [7.28, 3.66, 8.62], [4.82, 6.51, 4.73], [9.77, 1.25, 0.27], [0.39, 0.65, 2.67], [2.27, 7.96, 4.4], [2.54, 10.64, 4.84], [4.54, 10.68, 3.11], [5.66, 8.24, 10.07], [5.28, 2.46, 3.74], [3.8, 0.28, 9.15], [4.93, 5.1, 2.04], [9.29, 4.11, 6.39], [5.56, 6.39, 8.12], [0.92, 2.49, 5.39], [3.4, 7.77, 6.87], [3.98, 8.12, 1.78], [6.89, 7.59, 2.27], [3.8, 6.19, 10.56], [8.77, 6.29, 8.24], [1.23, 8.81, 1.88], [5.61, 4.17, 6.01], [9.7, 4.04, 10.65], [9.13, 9.68, 1.68], [10.17, 8.18, 7.0], [6.3, 10.57, 1.1], [0.5, 6.87, 10.66], [3.01, 4.94, 7.12], [0.32, 9.51, 9.57], [2.59, 1.95, 3.47], [8.6, 8.18, 9.99], [9.67, 6.5, 2.27], [5.09, 0.09, 5.73], [3.68, 2.12, 6.28], [1.72, 6.17, 2.18], [1.79, 4.33, 0.04], [0.18, 3.82, 2.6], [3.89, 2.46, 0.78], [2.73, 8.52, 9.69], [6.39, 0.65, 8.76], [1.86, 0.41, 0.17], [6.81, 8.36, 6.92], [9.85, 1.53, 7.99], [7.14, 4.49, 3.39], [10.41, 0.37, 5.14], [6.75, 2.49, 0.76]], "Sn": [[5.1, 4.58, 4.04], [5.44, 6.94, 0.95], [8.46, 8.51, 5.85], [10.27, 7.62, 9.01], [2.84, 6.3, 5.56], [0.26, 5.14, 1.08], [10.01, 5.9, 6.55], [0.57, 7.36, 3.42], [9.33, 10.45, 3.57], [0.15, 10.25, 0.78], [2.36, 7.5, 0.69]], "Zn": [[1.82, 4.71, 8.76], [6.94, 0.28, 5.78], [9.99, 2.33, 1.94], [8.52, 7.87, 1.16], [3.26, 9.22, 3.29], [5.3, 1.51, 1.85], [1.85, 1.85, 6.99], [7.29, 2.56, 3.96], [8.44, 4.89, 9.51], [9.77, 2.26, 6.07], [10.52, 2.5, 9.55], [2.55, 1.39, 1.69], [1.53, 3.74, 3.98], [6.75, 4.24, 1.45], [3.48, 4.41, 0.92], [4.06, 7.43, 8.78], [6.19, 2.38, 9.62], [7.4, 3.76, 6.69], [8.15, 0.85, 8.25], [8.08, 6.2, 3.45], [2.61, 9.34, 6.21], [5.62, 7.06, 6.32], [4.71, 0.61, 7.49], [7.11, 7.64, 8.77], [5.71, 4.87, 9.14], [5.42, 10.13, 10.11], [3.18, 2.17, 9.69], [10.49, 10.4, 7.13], [6.17, 9.5, 2.76], [7.92, 0.85, 0.9]]}}, "density": {"method": "The volume that VASP's r²SCAN+rVV10 gave after the learned potential's quench.", "known_error": "It was 4% from the measured density (root mean square) in 45 oxide glasses and dense films.", "g_per_cm3": 5.83}, "thermal_conductivity": {"method": "Calculated by the harmonic theory of Allen and Feldman, in r²SCAN+rVV10 without spin, by our plane-wave PAW DFT code. That relaxed the cell's atoms again at its volume, to 0.003 eV/Å, and found its force constants by perturbation theory, at 500 eV and Γ. They were interpolated to 4×4×4 wavevectors, with the long-ranged forces of the Born charges. A mode's diffusivity sums its couplings to the others by the heat flux, and we gave that sum's delta function a Gaussian's standard deviation of 1 meV, which is four spacings of the lower half of the modes. The modes have Bose–Einstein statistics, and the structure is frozen at every temperature. Anharmonicity, the long free paths of sound waves, any electrons' heat and a film's interfaces are left out.", "known_error": "It usually reads low, and it failed its check on films. For about 55 bulk oxide glasses at room temperature, it gave a median 0.8 of the measured value, and 0.65 to 1.1 for eight in ten. About a quarter of those were measured as diffusivities, which we multiplied by our own heat capacities. For 19 oxide and nitride films the median was 0.8 too, but that range was 0.5 to 1.6, and it predicted the changes between one laboratory's films no better than assuming none. In–Zn and In–Ga–Zn oxides read 0.45 to 0.75, and no oxide of Hf or Zr could be checked. Other temperatures are nearly unchecked, and the cold values can be much lower still, as Si₃N₄'s was at 100 K.", "at_300_k_w_per_m_k": 0.81, "along_x_y_and_z_at_300_k_w_per_m_k": [0.868, 0.764, 0.796], "by_temperature_w_per_m_k": {"100 K": 0.441, "150 K": 0.586, "200 K": 0.688, "250 K": 0.76, "300 K": 0.81, "400 K": 0.87, "500 K": 0.903, "600 K": 0.923}}, "dielectric_response": {"method": "Perturbation theory in r²SCAN+rVV10 by our DFT code, on a shifted 2×2×2 mesh, with the ions' part from the harmonic modes at Γ. One soft mode can dominate that part in a cell.", "known_error": "These weren't themselves checked against measurements. In 356 oxide cells both constants were a median 2% above those of a method in VASP, whose static constant erred by about 25% against measured oxides. That one was 1.6 to 1.8 times too high for five of nine films with much La or Zr, and only 0.4 to 0.6 of the four highest measured constants, those of Nb₂O₅, SrTa₂O₆, LaLuO₃ and a bismuth borate.", "electronic_dielectric_constant": 4.1, "static_dielectric_constant": 12.7, "mean_born_charges_e": {"Al": 2.89, "O": -2.05, "Sn": 3.95, "Zn": 2.13}}, "notes_on_the_results": {"remarks": ["1 of the 6 melts showed Bragg peaks at first, and ended amorphous only when cooled again, faster."]}, "run_times": ["r²SCAN+rVV10 relaxation, perturbation theory with a field and Allen–Feldman sums in our DFT code (103 atoms): 682 s on 16 vCPUs (AMD EPYC)."]}